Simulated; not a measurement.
{"formula": "Ge14Si15P3", "space_group": "P1", "property": "electric field gradients and quadrupole couplings", "method": {"name": "r²SCAN", "program": "dft", "known_error": "In our tests on 74 crystals, 83 quadrupole couplings of various elements lay typically 10% from the measured ones, and within 25% four times in five, though small ones can be far off."}, "notes": ["The gradients are for atoms at rest. Vzz is the tensor's principal value of largest size. A coupling is the size of eQVzz/h, for the isotope's tabulated quadrupole moment Q (Stone, IAEA, INDC(NDS)-0833, 2021). A site's number counts its element's sites in the structure's order."], "caution": "Some of these results are doubtful; see the notes after them.", "values": {"sites": {"Ge1": {"Vzz_1e21_V_per_m2": 12.7, "asymmetry": 0.13, "Vzz_axis": "towards a neighbouring P", "isotope": "73Ge", "quadrupole_coupling_size_MHz": 60.1, "highest_NQR_line_MHz": 9.99}, "Ge2": {"Vzz_1e21_V_per_m2": -4.92, "asymmetry": 0.44, "Vzz_axis": "towards a neighbouring Si", "isotope": "73Ge", "quadrupole_coupling_size_MHz": 23.3, "highest_NQR_line_MHz": 3.82}, "Ge3": {"Vzz_1e21_V_per_m2": -2.44, "asymmetry": 0.58, "Vzz_axis": "at 14° to its shortest bond (to Si)", "isotope": "73Ge", "quadrupole_coupling_size_MHz": 11.6, "highest_NQR_line_MHz": 1.87}, "Ge4": {"Vzz_1e21_V_per_m2": 9.89, "asymmetry": 0.37, "Vzz_axis": "at 20° to its shortest bond (to P)", "isotope": "73Ge", "quadrupole_coupling_size_MHz": 46.8, "highest_NQR_line_MHz": 7.72}, "Ge5": {"Vzz_1e21_V_per_m2": 2.08, "asymmetry": 0.67, "Vzz_axis": "at 59° to its shortest bond (to Si)", "isotope": "73Ge", "quadrupole_coupling_size_MHz": 9.86, "highest_NQR_line_MHz": 1.58}, "Ge6": {"Vzz_1e21_V_per_m2": 8.04, "asymmetry": 0.44, "Vzz_axis": "towards a neighbouring P", "isotope": "73Ge", "quadrupole_coupling_size_MHz": 38.1, "highest_NQR_line_MHz": 6.25}, "Ge7": {"Vzz_1e21_V_per_m2": 2.29, "asymmetry": 0.97, "Vzz_axis": "at 84° to its shortest bond (to Si)", "isotope": "73Ge", "quadrupole_coupling_size_MHz": 10.8, "highest_NQR_line_MHz": 1.66}, "Ge8": {"Vzz_1e21_V_per_m2": 11.8, "asymmetry": 0.2, "Vzz_axis": "towards a neighbouring P", "isotope": "73Ge", "quadrupole_coupling_size_MHz": 55.8, "highest_NQR_line_MHz": 9.28}, "Ge9": {"Vzz_1e21_V_per_m2": -4.63, "asymmetry": 0.86, "Vzz_axis": "at 22° to its shortest bond (to Si)", "isotope": "73Ge", "quadrupole_coupling_size_MHz": 22.0, "highest_NQR_line_MHz": 3.43}, "Ge10": {"Vzz_1e21_V_per_m2": -1.92, "asymmetry": 0.3, "Vzz_axis": "towards a neighbouring Si", "isotope": "73Ge", "quadrupole_coupling_size_MHz": 9.1, "highest_NQR_line_MHz": 1.51}, "Ge11": {"Vzz_1e21_V_per_m2": 8.83, "asymmetry": 0.66, "Vzz_axis": "towards a neighbouring P", "isotope": "73Ge", "quadrupole_coupling_size_MHz": 41.9, "highest_NQR_line_MHz": 6.73}, "Ge12": {"Vzz_1e21_V_per_m2": -2.18, "asymmetry": 0.82, "Vzz_axis": "towards a neighbouring Si", "isotope": "73Ge", "quadrupole_coupling_size_MHz": 10.3, "highest_NQR_line_MHz": 1.62}, "Ge13": {"Vzz_1e21_V_per_m2": 2.1, "asymmetry": 0.52, "Vzz_axis": "towards a neighbouring Ge", "isotope": "73Ge", "quadrupole_coupling_size_MHz": 9.97, "highest_NQR_line_MHz": 1.62}, "Ge14": {"Vzz_1e21_V_per_m2": 1.68, "asymmetry": 0.86, "Vzz_axis": "at 83° to its shortest bond (to Si)", "isotope": "73Ge", "quadrupole_coupling_size_MHz": 7.96, "highest_NQR_line_MHz": 1.24}, "Si1": {"Vzz_1e21_V_per_m2": 3.43, "asymmetry": 0.42}, "Si2": {"Vzz_1e21_V_per_m2": -0.53, "asymmetry": 0.79}, "Si3": {"Vzz_1e21_V_per_m2": 2.45, "asymmetry": 0.32}, "Si4": {"Vzz_1e21_V_per_m2": -1.71, "asymmetry": 0.97}, "Si5": {"Vzz_1e21_V_per_m2": -0.78, "asymmetry": 0.52}, "Si6": {"Vzz_1e21_V_per_m2": 0.8, "asymmetry": 0.73}, "Si7": {"Vzz_1e21_V_per_m2": 1.14, "asymmetry": 0.27}, "Si8": {"Vzz_1e21_V_per_m2": 2.91, "asymmetry": 0.45}, "Si9": {"Vzz_1e21_V_per_m2": -0.78, "asymmetry": 0.59}, "Si10": {"Vzz_1e21_V_per_m2": -0.85, "asymmetry": 0.24}, "Si11": {"Vzz_1e21_V_per_m2": -1.08, "asymmetry": 0.92}, "Si12": {"Vzz_1e21_V_per_m2": -2.09, "asymmetry": 0.64}, "Si13": {"Vzz_1e21_V_per_m2": 0.57, "asymmetry": 0.16}, "Si14": {"Vzz_1e21_V_per_m2": 1.25, "asymmetry": 0.75}, "Si15": {"Vzz_1e21_V_per_m2": 2.25, "asymmetry": 0.7}, "P1": {"Vzz_1e21_V_per_m2": -0.85, "asymmetry": 0.82}, "P2": {"Vzz_1e21_V_per_m2": -3.83, "asymmetry": 0.08}, "P3": {"Vzz_1e21_V_per_m2": -3.76, "asymmetry": 0.38}}}, "structure": {"cell": {"a": 5.564, "b": 7.762, "c": 15.56, "alpha": 88.6, "beta": 88.38, "gamma": 88.39}, "sites": [["Ge", "1a", 0, 0, 0], ["Ge", "1a", 0.0008, 0.4848, 0.501], ["Ge", "1a", 0.0322, 0.5175, 0.7543], ["Ge", "1a", 0.2482, 0.0357, 0.6132], ["Ge", "1a", 0.2343, 0.5042, 0.1274], ["Ge", "1a", 0.2788, 0.5074, 0.623], ["Ge", "1a", 0.5009, 0.2579, 0.8785], ["Ge", "1a", 0.4981, 0.2467, 0.1296], ["Ge", "1a", 0.5109, 0.7714, 0.6213], ["Ge", "1a", 0.7283, 0.7514, 0.2515], ["Ge", "1a", 0.7799, 0.2699, 0.7541], ["Ge", "1a", 0.766, 0.7713, 0.7485], ["Ge", "1a", 0.9872, 0.5065, 0.0007], ["Ge", "1a", 0.9767, 0.4866, 0.2556], ["Si", "1a", -0.0071, -0.0085, 0.2525], ["Si", "1a", 0.0227, 0.0141, 0.7491], ["Si", "1a", 0.2289, -0.0109, 0.3758], ["Si", "1a", 0.257, 0.0075, 0.8728], ["Si", "1a", 0.264, 0.5187, 0.8796], ["Si", "1a", 0.2443, 0.4854, 0.3738], ["Si", "1a", 0.4714, 0.7352, 0.3774], ["Si", "1a", 0.4851, 0.7522, 0.1265], ["Si", "1a", 0.5096, 0.7619, 0.8762], ["Si", "1a", 0.483, 0.2315, 0.3817], ["Si", "1a", 0.735, 0.7603, 0.0019], ["Si", "1a", 0.7434, 0.2369, 0.5004], ["Si", "1a", 0.7495, 0.2533, 0.002], ["Si", "1a", 0.7359, 0.2346, 0.2565], ["Si", "1a", 0.7372, 0.7399, 0.4912], ["P", "1a", 0.2387, -0.0032, 0.1291], ["P", "1a", 0.5393, 0.2552, 0.6314], ["P", "1a", 0.9618, -0.0218, 0.4903]], "relaxed_in": "r²SCAN", "starting_structure": "a calculated one from the Open Quantum Materials Database"}, "ground_state": {"method": "r²SCAN", "program": "dft", "energy_above_hull_meV_per_atom": 94, "magnetic_order": "none"}, "notes_on_the_results": {"notes": ["By Löwdin's projections, Ge1's p orbital along the axis of Vzz holds 0.78 electrons, and the two across it 0.96 each on average; Ge4's p orbital along the axis of Vzz holds 0.74 electrons, and the two across it 0.92 each on average; Ge8's p orbital along the axis of Vzz holds 0.78 electrons, and the two across it 0.94 each on average. These counts move charge from anions to cations, so they compare only between sites with like neighbours, and to about 0.03 electron. In our tests an imbalance of under 0.2 electron followed the gradient poorly.", "At Si1, Si2, Si3, Si4, Si5, Si6, Si7, Si8, Si9, Si10, Si11, Si12, Si13, Si14, Si15, P1, P2 and P3, a coarser mesh of k-points may change the gradient by up to a quarter, or by 0.04 × 10²¹ V/m² where it is small.", "Where the asymmetry is near 1, Vzz's sign and axis say little."]}, "run_times": {"this_property": ["r²SCAN single point with electric field gradients, 2 runs (32 atoms): 46 s (80 k-points) and 1.7 min (160 k-points) on 16 vCPUs (AMD EPYC).", "r²SCAN single point (32 atoms, 140 k-points): 2.1 min on 16 vCPUs (AMD EPYC).", "Together these used 74 vCPU-minutes."]}}